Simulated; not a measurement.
{"material": "amorphous SiO₂/largely crystalline HfO₂ with an oxide layer of 50% Ta and 50% V", "family": "dipole layers between amorphous silica and largely crystalline hafnia", "design": {"dopant": "Ta", "codopant": "V", "share": 50}, "added_cations_1e14_per_cm2": {"Ta": 3.63, "V": 3.63}, "method": "Learned potentials made this structure. NEP89 quenched the two films, and PET-MAD relaxed them, and then, with every mass set to 25 u, melted the middle of the stack at 5000 K, held it at 3200 K for 4.5 ps, cooled it to 1400 K in 9 ps and then to 100 K, and relaxed it. r²SCAN at 500 eV (PAW, Γ point, dipole correction) then relaxed it for up to 12 steps, towards 0.12 eV/Å. Atoms tagged 0 stayed where the potentials put them, and those tagged 2 moved as one body. The undoped stacks' and crystalline oxides' values were calculated beforehand in the DFT code, with the same PAW files. A threshold shift is the vacuum step of a blank, which is the same stack with a layer of HfO₂, less this stack's.", "check_against_measurements": "This method missed its check: for six elements, differences between mean shifts were 0.32 V off, where 0.25 was allowed and predicting no change gives 0.44. That supports a large change's direction, and not its size. The other quantities are unchecked. No measured shift was compared for V.", "limits": "There is no silicon channel, gate metal or fixed charge, and the layer was put at the interface by hand. The potentials have no explicit long-range electrostatics. PET-MAD's energies favour large dipoles more than r²SCAN's do, so it probably exaggerates differences between layers. The slab's free faces can set its gap. The melt's height is fixed by an assumed volume for each oxide, which the added thickness mostly repeats.", "note": "This is one small glass. Its step scatters from glass to glass by 0.6 to 1.2 V, depending on the layer, so only the mean of many is a prediction. A state's shares are as the DFT code divides it among the atoms, and another division would give other shares.", "zero_of_the_shifts": "The blank only adds HfO₂ to HfO₂, which should shift nothing, yet its vacuum step lies 0.26 ± 0.05 V from that of the stack with no layer, for an unknown cause. So the zero of these shifts is unsure by about that much, and those from the blank were mostly more negative than the measured ones.", "threshold_shift_of_all_cells_V": {"mean": -0.324, "standard_error": 0.056, "cells": 124, "mean_from_the_stack_with_no_layer": -0.07}, "r2SCAN": {"vacuum_step_hafnia_less_silica_eV": -0.343, "slab_gap_eV": 1.943, "highest_filled_state_shares": {"O": 0.93, "Si": 0.0, "Hf": 0.06, "Ta": 0.01, "V": 0.0}, "lowest_empty_state_shares": {"O": 0.27, "Si": 0.01, "Hf": 0.01, "Ta": 0.03, "V": 0.69}, "threshold_shift_V": -0.204, "largest_force_left_eV_per_angstrom": 0.107, "dopants": {"Ta": {"effective_coordination_number": 4.83, "oxygen_bond_angstrom": 1.935, "share_of_its_oxygens_on_Si": 0.15, "share_of_its_oxygens_on_Hf": 0.7}, "V": {"effective_coordination_number": 3.7, "oxygen_bond_angstrom": 1.7, "share_of_its_oxygens_on_Si": 0.25, "share_of_its_oxygens_on_Hf": 0.44}}, "Si_O_Si_bridges": 43, "oxygens_on_one_Si": 10, "O_O_bonds": 0}, "structure_from_the_learned_potentials": {"cell_angstrom": [10.5, 10.5, 30.0], "elements": "O O Si Si O O O O O Si O O O Si Si Si O O Si O Si O O Si O Si O Si O O O O O O O Si Si O Si O Si Si Si O O O Si Si O Si O O O O Si O O Si O O O O O O Si O O O O O Si O Hf O O O O Hf Hf Hf O O O O O Hf O Hf O Hf O O O O Hf Hf O O Hf O O O Hf Hf Hf O O O O Hf O O Hf O O Hf Hf O O O O O O O O Hf O Hf O O O O Hf O O O Hf Hf O Hf O O Hf O O O O O O O Ta V O O Ta O V O O O O O O O O Ta V O V O O Ta", "tags": "0101110001010011111010110011101101100000001000010100000110111011010100112212122211112121211122221212111212221122211211221221111211121221222112121111111111111111111111111111", "positions_angstrom": [[4.548, 9.423, 6.326], [9.718, 3.346, 9.479], [1.286, 8.733, 8.936], [0.646, 2.576, 9.783], [2.135, 2.794, 12.988], [4.439, 10.258, 9.974], [8.358, 1.677, 8.497], [8.595, 7.397, 7.79], [8.01, 4.345, 7.602], [4.426, 6.61, 10.275], [7.079, 8.586, 5.837], [0.564, 1.56, 10.983], [4.397, 6.359, 8.714], [4.321, 5.8, 7.217], [5.284, 9.358, 11.086], [3.828, 6.117, 14.305], [6.857, 9.772, 11.348], [8.353, 8.444, 13.139], [10.413, 4.876, 10.793], [0.946, 1.65, 8.479], [9.364, 7.163, 9.242], [2.76, 8.645, 8.248], [6.017, 1.614, 9.734], [3.634, 2.399, 12.521], [8.089, 6.135, 5.611], [7.242, 4.876, 6.257], [4.411, 9.34, 12.44], [4.405, 1.371, 9.69], [1.474, 0.138, 12.803], [6.336, 0.711, 5.355], [5.408, 7.854, 10.517], [2.937, 6.922, 10.809], [6.229, 2.314, 7.394], [7.113, 4.551, 12.366], [8.598, 5.652, 18.991], [0.662, 1.818, 6.868], [0.393, 9.435, 6.261], [3.767, 2.085, 8.329], [6.037, 2.273, 5.796], [2.039, 2.406, 6.292], [8.977, 3.139, 8.066], [6.831, 1.205, 8.395], [0.576, 0.018, 11.428], [0.237, 0.528, 5.962], [6.647, 10.227, 7.774], [4.456, 2.57, 5.656], [3.451, 2.866, 6.911], [8.32, 9.076, 11.636], [1.895, 8.942, 5.819], [1.972, 6.674, 12.092], [9.952, 2.892, 6.783], [6.951, 3.549, 5.285], [3.434, 4.455, 7.193], [9.718, 8.455, 5.668], [8.378, 7.651, 6.203], [3.631, 2.005, 10.963], [2.744, 5.717, 13.148], [3.227, 8.516, 6.674], [9.532, 10.163, 11.678], [0.575, 6.09, 11.632], [1.274, 4.008, 10.273], [3.613, 6.975, 6.347], [4.784, 3.457, 12.819], [5.025, 5.295, 10.995], [6.135, 9.835, 6.276], [9.305, 5.665, 9.857], [0.512, 7.299, 9.112], [8.682, 8.135, 10.351], [0.296, 9.447, 7.874], [5.799, 5.492, 6.651], [5.534, 4.832, 12.444], [1.298, 9.575, 10.321], [1.39, 0.159, 23.185], [5.224, 8.913, 22.706], [7.267, 8.554, 15.788], [0.021, 0.162, 24.658], [3.605, 8.816, 19.821], [9.226, 1.908, 24.286], [1.389, 7.159, 23.184], [9.226, 8.907, 24.288], [8.924, 6.438, 16.253], [5.492, 2.676, 15.612], [7.406, 0.71, 16.47], [8.713, 3.495, 17.472], [5.27, 7.162, 24.664], [7.524, 3.928, 19.286], [8.081, 0.158, 24.714], [9.812, 5.235, 17.457], [2.501, 1.909, 22.902], [9.933, 5.862, 20.622], [1.323, 3.37, 21.08], [3.632, 7.647, 14.758], [0.022, 7.161, 24.659], [8.081, 3.659, 24.712], [3.974, 8.907, 24.289], [6.638, 7.159, 23.19], [10.302, 1.893, 14.654], [10.474, 5.414, 22.701], [3.755, 10.073, 18.133], [7.749, 1.909, 22.902], [9.708, 4.019, 12.042], [4.584, 0.222, 16.357], [5.455, 1.917, 20.535], [1.389, 3.659, 23.185], [2.108, 7.364, 19.166], [8.081, 7.158, 24.715], [5.27, 0.16, 24.663], [7.75, 5.41, 22.901], [0.438, 2.324, 18.962], [2.319, 2.48, 19.53], [7.752, 8.908, 22.902], [5.27, 3.66, 24.664], [3.973, 5.408, 24.29], [6.207, 0.084, 21.082], [9.068, 3.774, 20.638], [3.974, 1.907, 24.291], [5.452, 8.813, 20.533], [0.595, 5.91, 18.907], [10.475, 8.913, 22.702], [5.223, 5.413, 22.707], [5.865, 5.087, 19.026], [0.021, 3.66, 24.657], [2.829, 3.66, 24.712], [6.081, 7.024, 21.026], [8.964, 6.055, 13.794], [10.084, 1.975, 20.673], [6.679, 2.147, 19.039], [6.639, 0.158, 23.191], [2.524, 8.662, 17.421], [6.453, 3.735, 21.116], [8.36, 3.478, 14.61], [2.829, 0.158, 24.713], [2.947, 9.202, 13.745], [10.474, 1.914, 22.7], [2.503, 8.909, 22.898], [8.982, 0.31, 20.502], [9.226, 5.408, 24.287], [6.638, 3.659, 23.19], [5.223, 1.914, 22.706], [8.828, 2.034, 16.128], [3.892, 1.068, 19.581], [2.828, 7.158, 24.712], [10.11, 9.23, 20.628], [2.501, 5.409, 22.9], [0.946, 4.586, 16.378], [10.09, 0.691, 16.924], [3.0, 3.584, 18.012], [1.048, 0.259, 21.07], [9.005, 7.537, 20.834], [5.293, 5.933, 13.604], [8.793, 7.793, 14.941], [8.583, 4.506, 13.287], [5.786, 9.378, 18.456], [0.467, 8.889, 18.757], [0.856, 9.844, 17.083], [4.001, 3.496, 20.556], [2.605, 4.732, 16.813], [3.931, 1.169, 13.652], [10.23, 8.725, 15.615], [2.044, 0.627, 17.887], [2.773, 6.176, 17.574], [1.106, 7.277, 20.999], [8.38, 9.282, 18.077], [1.903, 10.302, 15.246], [2.696, 2.342, 15.642], [4.922, 5.217, 20.607], [7.121, 9.647, 17.214], [3.466, 6.204, 20.142], [4.32, 1.637, 15.42], [1.672, 8.072, 12.827], [3.692, 4.975, 15.442], [1.52, 1.528, 14.305]]}, "structure_after_r2SCAN": {"cell_angstrom": [10.5, 10.5, 30.0], "elements": "O O Si Si O O O O O Si O O O Si Si Si O O Si O Si O O Si O Si O Si O O O O O O O Si Si O Si O Si Si Si O O O Si Si O Si O O O O Si O O Si O O O O O O Si O O O O O Si O Hf O O O O Hf Hf Hf O O O O O Hf O Hf O Hf O O O O Hf Hf O O Hf O O O Hf Hf Hf O O O O Hf O O Hf O O Hf Hf O O O O O O O O Hf O Hf O O O O Hf O O O Hf Hf O Hf O O Hf O O O O O O O Ta V O O Ta O V O O O O O O O O Ta V O V O O Ta", "tags": "0101110001010011111010110011101101100000001000010100000110111011010100112212122211112121211122221212111212221122211211221221111211121221222112121111111111111111111111111111", "positions_angstrom": [[4.548, 9.423, 6.326], [9.718, 3.357, 9.464], [1.286, 8.733, 8.936], [0.647, 2.611, 9.764], [2.161, 2.852, 12.947], [4.447, 10.28, 9.946], [8.358, 1.677, 8.497], [8.595, 7.397, 7.79], [8.01, 4.345, 7.602], [4.442, 6.657, 10.265], [7.079, 8.586, 5.837], [0.59, 1.599, 10.964], [4.397, 6.359, 8.714], [4.321, 5.8, 7.217], [5.309, 9.39, 11.054], [3.902, 6.187, 14.297], [6.877, 9.831, 11.288], [8.325, 8.484, 13.079], [10.47, 4.935, 10.804], [0.946, 1.65, 8.479], [9.365, 7.174, 9.243], [2.76, 8.645, 8.248], [6.026, 1.638, 9.73], [3.66, 2.446, 12.503], [8.089, 6.135, 5.611], [7.242, 4.876, 6.257], [4.448, 9.382, 12.41], [4.417, 1.391, 9.685], [1.506, 0.188, 12.763], [6.336, 0.711, 5.355], [5.445, 7.89, 10.476], [2.964, 7.018, 10.796], [6.229, 2.314, 7.394], [7.144, 4.587, 12.271], [8.531, 5.734, 18.87], [0.662, 1.818, 6.868], [0.393, 9.435, 6.261], [3.767, 2.085, 8.329], [6.037, 2.273, 5.796], [2.039, 2.406, 6.292], [8.977, 3.139, 8.066], [6.831, 1.205, 8.395], [0.594, 0.056, 11.408], [0.237, 0.528, 5.962], [6.647, 10.227, 7.774], [4.456, 2.57, 5.656], [3.451, 2.866, 6.911], [8.329, 9.128, 11.597], [1.895, 8.942, 5.819], [2.03, 6.752, 12.1], [9.952, 2.892, 6.783], [6.951, 3.549, 5.285], [3.434, 4.455, 7.193], [9.718, 8.455, 5.668], [8.378, 7.651, 6.203], [3.657, 2.038, 10.95], [2.821, 5.794, 13.132], [3.227, 8.516, 6.674], [9.547, 10.207, 11.65], [0.643, 6.14, 11.635], [1.29, 4.05, 10.221], [3.613, 6.975, 6.347], [4.819, 3.495, 12.8], [5.013, 5.342, 10.995], [6.135, 9.835, 6.276], [9.323, 5.689, 9.889], [0.512, 7.299, 9.112], [8.693, 8.176, 10.322], [0.296, 9.447, 7.874], [5.799, 5.492, 6.651], [5.568, 4.871, 12.423], [1.3, 9.591, 10.309], [1.275, 0.27, 23.093], [5.11, 9.024, 22.613], [7.229, 8.59, 15.74], [-0.093, 0.273, 24.565], [3.533, 8.9, 19.733], [9.112, 2.019, 24.193], [1.275, 7.27, 23.091], [9.112, 9.018, 24.195], [8.96, 6.482, 16.168], [5.496, 2.75, 15.603], [7.36, 0.758, 16.377], [8.646, 3.542, 17.393], [5.155, 7.272, 24.572], [7.417, 4.042, 19.181], [7.967, 0.269, 24.621], [9.784, 5.254, 17.393], [2.387, 2.019, 22.809], [9.833, 5.974, 20.526], [1.222, 3.465, 20.99], [3.722, 7.726, 14.727], [-0.092, 7.272, 24.566], [7.967, 3.77, 24.62], [3.86, 9.018, 24.196], [6.524, 7.27, 23.098], [10.294, 1.972, 14.593], [10.36, 5.525, 22.608], [3.698, 10.141, 18.063], [7.635, 2.02, 22.809], [9.777, 4.047, 12.027], [4.565, 0.274, 16.282], [5.375, 2.016, 20.444], [1.275, 3.77, 23.092], [2.039, 7.43, 19.089], [7.966, 7.269, 24.622], [5.156, 0.271, 24.57], [7.636, 5.521, 22.808], [0.37, 2.435, 18.861], [2.238, 2.539, 19.489], [7.638, 9.019, 22.809], [5.156, 3.771, 24.572], [3.859, 5.519, 24.198], [6.12, 0.192, 20.987], [8.962, 3.875, 20.536], [3.86, 2.018, 24.198], [5.374, 8.914, 20.457], [0.526, 5.986, 18.827], [10.361, 9.024, 22.609], [5.109, 5.524, 22.614], [5.765, 5.209, 18.931], [-0.093, 3.771, 24.564], [2.715, 3.77, 24.62], [5.983, 7.125, 20.936], [8.96, 6.1, 13.713], [9.984, 2.089, 20.573], [6.573, 2.261, 18.93], [6.524, 0.269, 23.098], [2.472, 8.724, 17.334], [6.364, 3.852, 21.015], [8.347, 3.543, 14.542], [2.715, 0.269, 24.62], [3.004, 9.284, 13.748], [10.36, 2.024, 22.607], [2.388, 9.02, 22.805], [8.901, 0.411, 20.402], [9.111, 5.519, 24.194], [6.524, 3.77, 23.098], [5.109, 2.025, 22.614], [8.781, 2.086, 16.067], [3.834, 1.14, 19.488], [2.714, 7.269, 24.619], [10.031, 9.338, 20.54], [2.387, 5.52, 22.807], [0.928, 4.616, 16.299], [10.03, 0.751, 16.844], [2.946, 3.612, 17.94], [0.97, 0.39, 20.949], [8.908, 7.652, 20.707], [5.364, 5.967, 13.594], [8.765, 7.851, 14.896], [8.602, 4.551, 13.22], [5.726, 9.436, 18.37], [0.394, 8.964, 18.669], [0.807, 9.909, 17.025], [3.914, 3.589, 20.463], [2.581, 4.769, 16.751], [3.959, 1.208, 13.613], [10.191, 8.812, 15.53], [1.983, 0.687, 17.811], [2.706, 6.219, 17.517], [0.998, 7.391, 20.902], [8.33, 9.388, 18.021], [1.892, 10.382, 15.193], [2.714, 2.423, 15.575], [4.833, 5.316, 20.525], [7.066, 9.708, 17.143], [3.36, 6.295, 20.095], [4.329, 1.712, 15.376], [1.727, 8.139, 12.847], [3.732, 5.051, 15.428], [1.509, 1.593, 14.262]]}, "run_times": ["melt and quench of 2 cells with the learned potential PET-MAD, 64 runs (172 atoms): 1,992 to 7,139 s each on 4 vCPUs (AMD EPYC, Intel Xeon).", "r²SCAN relaxation, 128 runs (172 atoms): 123 to 1,000 s each on 16 vCPUs (AMD EPYC, Intel Xeon).", "HSE06 single point, 4 runs (172 atoms): 624 to 1,039 s each on 16 vCPUs (AMD EPYC, Intel Xeon)."]}